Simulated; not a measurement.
{"formula": "CaNiSi2", "space_group": "Cmcm", "property": "surface energy and work function", "of": {"face": "(0 1 0)", "terminations": ["Ni, with 2 Si at 1.21 Å beneath it as cut", "Ca, with Si at 1.12 Å beneath it as cut"]}, "method": {"name": "r²SCAN on a slab", "program": "dft", "known_error": "In our r²SCAN tests, work functions were 0.2 eV too low on average and up to 0.7 (37 faces of 16 crystals), and five elements' mean surface energies within 21% of measurement; compounds' are untested."}, "notes": ["The slab has no spin, so any moment that Ni would take up at the face is left out.", "The surface stress is rough: in our test on one face of a metal, it went from 0.8 to 1.9 N/m with the mesh and the thickness.", "The slab's two sides differ, so its energy and stress are their means, and any pair of numbers is in the order of the terminations.", "The slab is bare and stoichiometric. A learned potential (PET-OMat) chose its cut and starting positions, from which r²SCAN relaxed it, with its middle held. A reconstruction may have been missed, and no other thickness was tried."], "values": {"mean_surface_energy_J_per_m2": 1.54, "work_function_eV": [4.6, 1.98], "mean_tensile_surface_stress_averaged_over_directions_N_per_m": 0.9, "outer_atoms_move_out_from_slab_middle_A": [{"Ni": -0.07}, {"Ca": -0.24}]}, "structure": {"cell": {"a": 4.083, "b": 16.766, "c": 3.896}, "sites": [["Ca", "4c", 0, 0.1078, 0.25], ["Ni", "4c", 0, 0.3224, 0.25], ["Si", "4c", 0, 0.4591, 0.25], ["Si", "4c", 0, 0.7507, 0.25]], "relaxed_in": "r²SCAN", "starting_structure": "a calculated one from the Materials Cloud three-dimensional crystals database, as copied in the data set Massive Atomic Diversity", "slab": {"atoms": 16, "thickness_A": 16.8, "surface_cell": {"a": 3.9, "b": 4.08, "gamma": 90.0}}}, "ground_state": {"method": "r²SCAN", "program": "dft", "energy_above_hull_meV_per_atom": 0, "magnetic_order": "none"}, "notes_on_the_results": {"notes": ["The cut breaks 25.1 Ca–Ni (3.06 Å), 25.1 Ca–Si (3.07 to 3.15 Å) and 6.3 Ni–Si (2.29 Å) bonds per nm², for the two new faces together.", "Another cut of this face gives 1.47 J/m², as the mean of its two sides."]}, "run_times": {"this_property": ["The learned potential PET-OMat, first guess at the structure, which DFT may not use (8 atoms): 15 s on 4 vCPUs (AMD EPYC).", "The learned potential PET-OMat, screening and relaxations of candidate slabs, 3 runs (at most 112 atoms): from 41 s (1 face) to 3.4 min (14 faces) on 16 vCPUs (AMD EPYC), summing to 4.8 min.", "r²SCAN relaxation in a fixed cell, 4 runs (cell with vacuum, 5 steps): from 19 s (16 atoms, 90 k-points) to 50 s (48 atoms, 30 k-points) on 16 vCPUs (AMD EPYC), summing to 2.2 min.", "r²SCAN single point, 8 runs: from 16 s (8 atoms, 1,792 k-points) to 59 s (48 atoms, 56 k-points, cell with vacuum) on 16 vCPUs (AMD EPYC), summing to 4.0 min.", "Together these used 3.0 vCPU-hours.", "These runs were for 4 cuts of its faces together."]}}